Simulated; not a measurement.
{"series": "Competing phases: rutile TiO₂ with n times 1 Ga for Ti and 1 Ta for Ti, in the lowest arrangement found, stress-free", "what_changes": "the share", "about": "These values are gathered from the members' own records, and the series may have further members that aren't given here. A pair of members is compared in the methods that have both. The methods disagree on it if two put it in opposite orders, each by more than any stated margin, and it's otherwise too close to tell if one is within that margin. Signs are counted likewise. A percentage is null where the mean size is within the margin. Agreement between methods doesn't show that they're right.", "quantities": [{"quantity": "the anatase phase's energy over the rutile one's, in meV per formula unit", "methods_and_checks": [{"for": ["n = 0"], "about": "DFT in VASP at 0 K, in small ordered cells, from structures that the learned potential PET-MAD proposed. Each functional has its own relaxations, but for HSE06, which is on the r²SCAN+rVV10 structures. Of the checks against measurements that bear on such cells, r²SCAN+rVV10 passed none and missed 1, as the members' records say. Every method here puts undoped anatase, brookite and α-PbO₂-type TiO₂ below rutile, though all three are measured to lie above it."}, {"for": ["n = 1 in 16 formula units, Ti₁₄GaTaO₃₂", "n = 1 in 8 formula units, Ti₆GaTaO₁₆", "n = 2 in 8 formula units, Ti₄Ga₂Ta₂O₁₆", "n = 4 in 8 formula units, Ga₄Ta₄O₁₆"], "about": "DFT in VASP at 0 K, in small ordered cells, from structures that the learned potential PET-MAD proposed. Each functional has its own relaxations, but for HSE06, which is on the r²SCAN+rVV10 structures. Of the checks against measurements that bear on such cells, r²SCAN+rVV10 passed none and missed 1, as the members' records say. A doped cell is one arrangement in one shape of cell, either of which can decide the sign of a change. Every method here puts undoped anatase, brookite and α-PbO₂-type TiO₂ below rutile, though all three are measured to lie above it."}], "members": [{"member": "n = 0", "r²SCAN+rVV10": -4.3, "PBEsol": -62.8, "LDA": -34.6, "HSE06": -91.3}, {"member": "n = 1 in 16 formula units, Ti₁₄GaTaO₃₂", "r²SCAN+rVV10": 14.9, "PBEsol": -45.6, "LDA": -16.1, "HSE06": -76.8}, {"member": "n = 1 in 8 formula units, Ti₆GaTaO₁₆", "note": "As the cell repeats, its added Ga and Ta atoms form endless rows of sites under 4.7 Å apart.", "r²SCAN+rVV10": 11.1, "PBEsol": -48.8, "LDA": -20.7, "HSE06": -79.0}, {"member": "n = 2 in 8 formula units, Ti₄Ga₂Ta₂O₁₆", "note": "As the cell repeats, its added Ta and Ga atoms form an endless network of sites under 4.7 Å apart.", "r²SCAN+rVV10": 32.2, "PBEsol": -29.7, "LDA": 0.9, "HSE06": -62.4}, {"member": "n = 4 in 8 formula units, Ga₄Ta₄O₁₆", "note": "As the cell repeats, its added Ga and Ta atoms form an endless network of sites under 4.7 Å apart.", "r²SCAN+rVV10": 66.6, "PBEsol": -8.7, "LDA": 30.2, "HSE06": -39.7}], "agreement": {"margin": 1.5, "all methods": {"on_each_member's_sign": {"agree": 1, "disagree": 4}, "on_each_pair's_order": {"agree": 10, "disagree": 0}}, "PBEsol against r²SCAN+rVV10": {"on_each_member's_sign": {"agree": 1, "disagree": 4}, "on_each_pair's_order": {"agree": 10, "disagree": 0}, "mean_difference": -63.2, "mean_absolute_difference_as_percent_of_the_mean_size": 244.8, "mean_absolute_difference_in_changes_between_members_as_percent_of_their_mean_size": 21.9}, "LDA against r²SCAN+rVV10": {"on_each_member's_sign": {"agree": 2, "disagree": 2, "too_close_to_tell": 1}, "on_each_pair's_order": {"agree": 10, "disagree": 0}, "mean_difference": -32.2, "mean_absolute_difference_as_percent_of_the_mean_size": 124.6, "mean_absolute_difference_in_changes_between_members_as_percent_of_their_mean_size": 8.0}, "HSE06 against r²SCAN+rVV10": {"on_each_member's_sign": {"agree": 1, "disagree": 4}, "on_each_pair's_order": {"agree": 10, "disagree": 0}, "mean_difference": -93.9, "mean_absolute_difference_as_percent_of_the_mean_size": 363.8, "mean_absolute_difference_in_changes_between_members_as_percent_of_their_mean_size": 26.5}}}, {"quantity": "the α-PbO₂-type phase's energy over the rutile one's, in meV per formula unit", "methods_and_checks": [{"for": ["n = 0"], "about": "DFT in VASP at 0 K, in small ordered cells, from structures that the learned potential PET-MAD proposed. Each functional has its own relaxations, but for HSE06, which is on the r²SCAN+rVV10 structures. Of the checks against measurements that bear on such cells, r²SCAN+rVV10 passed none and missed 1, as the members' records say. Every method here puts undoped anatase, brookite and α-PbO₂-type TiO₂ below rutile, though all three are measured to lie above it."}, {"for": ["n = 1 in 16 formula units, Ti₁₄GaTaO₃₂", "n = 1 in 8 formula units, Ti₆GaTaO₁₆", "n = 2 in 8 formula units, Ti₄Ga₂Ta₂O₁₆", "n = 4 in 8 formula units, Ga₄Ta₄O₁₆"], "about": "DFT in VASP at 0 K, in small ordered cells, from structures that the learned potential PET-MAD proposed. Each functional has its own relaxations, but for HSE06, which is on the r²SCAN+rVV10 structures. Of the checks against measurements that bear on such cells, r²SCAN+rVV10 passed none and missed 1, as the members' records say. A doped cell is one arrangement in one shape of cell, either of which can decide the sign of a change. Every method here puts undoped anatase, brookite and α-PbO₂-type TiO₂ below rutile, though all three are measured to lie above it."}], "members": [{"member": "n = 0", "r²SCAN+rVV10": -26.6, "PBEsol": -22.4, "LDA": -28.5, "HSE06": -6.2}, {"member": "n = 1 in 16 formula units, Ti₁₄GaTaO₃₂", "r²SCAN+rVV10": -24.1, "PBEsol": -20.8, "LDA": -27.1, "HSE06": -7.3}, {"member": "n = 1 in 8 formula units, Ti₆GaTaO₁₆", "note": "As the cell repeats, its added Ga and Ta atoms form endless rows of sites under 4.7 Å apart.", "r²SCAN+rVV10": -31.5, "PBEsol": -27.1, "LDA": -35.6, "HSE06": -11.6}, {"member": "n = 2 in 8 formula units, Ti₄Ga₂Ta₂O₁₆", "note": "As the cell repeats, its added Ta and Ga atoms form an endless network of sites under 4.7 Å apart.", "r²SCAN+rVV10": -53.5, "PBEsol": -48.3, "LDA": -60.5, "HSE06": -32.2}, {"member": "n = 4 in 8 formula units, Ga₄Ta₄O₁₆", "note": "As the cell repeats, its added Ga and Ta atoms form an endless network of sites under 4.7 Å apart.", "r²SCAN+rVV10": -106.8, "PBEsol": -104.0, "LDA": -119.2, "HSE06": -89.4}], "agreement": {"margin": 1.5, "all methods": {"on_each_member's_sign": {"agree": 5, "disagree": 0}, "on_each_pair's_order": {"agree": 9, "disagree": 0, "too_close_to_tell": 1}}, "PBEsol against r²SCAN+rVV10": {"on_each_member's_sign": {"agree": 5, "disagree": 0}, "on_each_pair's_order": {"agree": 10, "disagree": 0}, "mean_difference": 3.98, "mean_absolute_difference_as_percent_of_the_mean_size": 8.2, "mean_absolute_difference_in_changes_between_members_as_percent_of_their_mean_size": 3.1}, "LDA against r²SCAN+rVV10": {"on_each_member's_sign": {"agree": 5, "disagree": 0}, "on_each_pair's_order": {"agree": 9, "disagree": 0, "too_close_to_tell": 1}, "mean_difference": -5.68, "mean_absolute_difference_as_percent_of_the_mean_size": 11.7, "mean_absolute_difference_in_changes_between_members_as_percent_of_their_mean_size": 13.0}, "HSE06 against r²SCAN+rVV10": {"on_each_member's_sign": {"agree": 5, "disagree": 0}, "on_each_pair's_order": {"agree": 9, "disagree": 0, "too_close_to_tell": 1}, "mean_difference": 19.2, "mean_absolute_difference_as_percent_of_the_mean_size": 39.5, "mean_absolute_difference_in_changes_between_members_as_percent_of_their_mean_size": 6.2}}}]}